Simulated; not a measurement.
{"formula": "Ir3Te4Se2", "space_group": "C2/m", "property": "Bader charges", "method": {"name": "r²SCAN, with Bader's analysis of the density", "program": "our DFT code", "known_error": "In our tests on over 100 crystals, our DFT code's and VASP's mean charges of an element differed by 0.01 e in the median, and by about 0.3 e at most, in perchlorates, where our DFT code's match a calculation with all the electrons."}, "notes": ["A Bader charge is not an oxidation state: in a salt it's usually smaller, and in an alloy it also counts how the atoms share the space.", "Our own script averages the atoms' charges, and gives any maximum of the density on a bond between two like atoms of a non-metal or metalloid to those atoms.", "Electrons between the atoms, as in an electride, count as an atom's unless the density has a maximum there.", "The values leave out spin–orbit coupling."], "structure": {"cell": {"a": 19.572, "b": 3.942, "c": 5.279, "beta": 92.43}, "sites": [["Ir", "2a", 0, 0, 0], ["Ir", "4i", 0.341, 0, 0.5138], ["Te", "4i", 0.2201, 0, 0.7408], ["Te", "4i", 0.4547, 0, 0.2789], ["Se", "4i", 0.1191, 0, 0.2138]], "relaxed_in": "r²SCAN", "starting_structure": "a calculated one, made by putting other elements into a structure from the Materials Project or the Crystallography Open Database and relaxing it with the learned potential PET-OMat"}, "values": {"mean_charges_e": {"Ir": -0.2, "Te": 0.3, "Se": -0.3}, "mean_basin_volumes_Å3": {"Ir": 19.6, "Te": 24.9, "Se": 22.5}}, "ground_state": {"method": "r²SCAN", "program": "our DFT code", "energy_above_hull_meV_per_atom": 0, "magnetic_order": "none"}, "run_times": {"this_property": ["Our DFT code, r²SCAN single point with Bader charges (9 atoms, 450 k-points): 15 s on 16 vCPUs (AMD EPYC)."]}}